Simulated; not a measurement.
{"formula": "HgS", "space_group": "P3_221", "property": "infrared spectrum", "method": {"name": "r²SCAN+rVV10, from the harmonic vibrations at Γ and the Born charges, with the response to a field in r²SCAN", "program": "dft", "known_error": "In our tests of r²SCAN on 200 measured infrared and Raman lines of 41 crystals, half of the frequencies were within 1.6% and nine in ten within 7%, soft ones worst, but no intensity was compared with a measurement."}, "notes": ["By symmetry, the optical modes are 2A1, seen in Raman spectra alone; 3A2, seen in infrared spectra alone; and 5E, seen in both Raman and infrared spectra.", "The lines are at their harmonic, transverse frequencies. Stability away from Γ wasn't calculated. Intensities are areas, averaged over directions and for a mole of the formula as it's written. A relative one has the largest as 100, and is null where symmetry forbids the line. Brackets give the direction of the field that is absorbed. Only the main shares of the kinetic energy are given. A line with no motion named may still stretch bonds.", "The values leave out spin–orbit coupling.", "The remaining notes are on the crystal's structure and ground state.", "The gap in r²SCAN+rVV10 is typically 20 to 30% too narrow, by our tests."], "caution": "Some of these results are doubtful; see the notes after them.", "structure": {"cell": {"a": 4.161, "c": 9.533}, "sites": [["Hg", "3a", 0.277, 0, "2/3"], ["S", "3b", 0.5075, 0, "1/6"]], "relaxed_in": "r²SCAN+rVV10", "starting_structure": "a measured one from the Crystallography Open Database"}, "values": {"infrared_active_lines": 8, "strongest_line_cm-1": 110, "its_intensity_km_per_mol": 127, "total_intensity_km_per_mol": 455, "highest_polar_longitudinal_frequency_cm-1": 358, "lines": [{"frequency_cm-1": 37, "symmetry": "A2 (∥ c)", "relative_intensity": 5, "raman_active": false, "kinetic_energy": "Hg 90%"}, {"frequency_cm-1": 44, "symmetry": "E (⊥ c)", "relative_intensity": 0, "raman_active": true, "kinetic_energy": "Hg 97%"}, {"frequency_cm-1": 45, "symmetry": "A1", "relative_intensity": null, "raman_active": true, "kinetic_energy": "Hg 99%"}, {"frequency_cm-1": 87, "symmetry": "E (⊥ c)", "relative_intensity": 15, "raman_active": true, "kinetic_energy": "Hg 89%"}, {"frequency_cm-1": 108, "symmetry": "A2 (∥ c)", "relative_intensity": 51, "raman_active": false, "kinetic_energy": "S 96%"}, {"frequency_cm-1": 110, "symmetry": "E (⊥ c)", "relative_intensity": 100, "raman_active": true, "kinetic_energy": "S 95%"}, {"frequency_cm-1": 256, "symmetry": "A1", "relative_intensity": null, "raman_active": true, "kinetic_energy": "S 99%", "motion": "stretches Hg–S"}, {"frequency_cm-1": 281, "symmetry": "E (⊥ c)", "relative_intensity": 50, "raman_active": true, "kinetic_energy": "S 89%", "motion": "stretches Hg–S"}, {"frequency_cm-1": 336, "symmetry": "A2 (∥ c)", "relative_intensity": 93, "raman_active": false, "kinetic_energy": "S 81%, Hg 19%", "motion": "stretches Hg–S"}, {"frequency_cm-1": 339, "symmetry": "E (⊥ c)", "relative_intensity": 42, "raman_active": true, "kinetic_energy": "S 88%", "motion": "stretches Hg–S"}]}, "measured": ["The measured highest zone-centre phonon that isn't an LO mode is 342 cm⁻¹, by Raman and infrared spectroscopy (quoted by Cardona et al., arXiv:1007.2210, 2010).", "A measured frequency includes anharmonicity, which a harmonic one leaves out, and a mode that the measurement doesn't see can lie higher."], "ground_state": {"method": "r²SCAN+rVV10", "program": "dft", "energy_above_hull_meV_per_atom": 0, "magnetic_order": "none"}, "notes_on_the_results": {"notes": ["The second strongest line, at 336 cm⁻¹, is 93% as strong as the strongest, so a small error could make them change places.", "The Born charges, as means over directions and each element's atoms, are 2.05 for Hg and −2.05 for S."]}, "run_times": {"this_property": ["r²SCAN+rVV10 finite-difference Γ-point phonons with their ground state (6 atoms, 144 k-points): 67 s on 16 vCPUs (AMD EPYC).", "r²SCAN DFPT permittivity and Born charges with their ground state (6 atoms, 144 k-points, 192-point k-mesh for the field's response in a reduced basis): 6.3 min on 4 vCPUs (Intel Xeon).", "Together these used 43 vCPU-minutes."]}}